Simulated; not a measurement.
{"formula": "NbMnPd2", "space_group": "P4/mmm", "property": "magnetic ground state among collinear orders", "method": {"name": "r²SCAN", "program": "dft", "known_error": "On metals of V to Ni other than oxides and halides in our tests, it told rightly whether a magnet has a net moment or is an antiferromagnet in 82 of 96, made strong magnets' net moments 14% too large on average, and gave moments to 13 of 22 that have no magnetic order. Its competing phases and elements may have used any of our builds. Put on one zero, their energies agreed within 0.13 meV per atom in nine of ten, but about one magnetic run in fifty ended in another state."}, "notes": ["The moments are spins alone, and a site's is that within a sphere whose radius is about 0.4 of its atom's shortest bond.", "Moments that are too large can reverse the polarisation's sign, as they do in iron.", "In our tests r²SCAN made most magnetic metals' net moments too large, a few by over half. A weak moment can be several times too large, and even a large one may not be real."], "caution": "Some of these results are doubtful; see the notes after them.", "values": {"magnetic_order": "ferrimagnetic", "kind_of_order_is_decided_in_this_method": true, "net_moment_μB_per_formula_unit": 1.85, "magnetisation_T": 0.35, "site_moments_μB": {"Nb": -1.09, "Mn": 3.48, "Pd": -0.06}, "spin_polarisation_at_fermi_level_percent": -88, "list_of_orders": [{"order": "parallel spins on Mn with Nb opposed", "energy_meV_per_magnetic_atom": 0}, {"order": "spins opposed in none of the Mn–Mn pairs at 3.92 Å and half at 3.96 Å", "energy_meV_per_magnetic_atom": 153}, {"order": "spins opposed in none of the Mn–Mn pairs at 3.92 Å and all at 3.96 Å", "energy_meV_per_magnetic_atom": 247}, {"order": "spins opposed in all of the Mn–Mn pairs at 3.92 Å and none at 3.96 Å", "energy_meV_per_magnetic_atom": 404}]}, "structure": {"cell": {"a": 3.917, "c": 3.963}, "sites": [["Nb", "1a", 0, 0, 0], ["Mn", "1c", 0.5, 0.5, 0], ["Pd", "2e", 0, 0.5, 0.5]], "relaxed_in": "r²SCAN", "starting_structure": "a calculated one from the Alexandria database"}, "ground_state": {"method": "r²SCAN", "program": "dft", "energy_above_hull_meV_per_atom": 139}, "notes_on_the_results": {"notes": ["By their coarse meshes of k-points, the list's energies can be several meV off.", "The polarisation is averaged over about 0.1 eV, and is negative since it favours the minority spin.", "This is the lowest state found from eight collinear starts. The list's distances and energies, per Mn, are from rougher runs with fewer k-points, on the structure relaxed from parallel spins. With the two compared states relaxed and with the full k-points, the best other state of short period whose large spins aren't parallel (spins opposed in none of the pairs at 3.92 Å and all at 3.96 Å) lies 245 meV per Mn higher. An order that turns over less often, as with two layers up and two down, or unevenly, as with one spin in four, lies closer to parallel spins, at +153 meV per Mn in the rougher runs, but isn't counted as the best other state. The list leaves out further states, from +415 up."]}}